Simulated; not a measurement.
{"formula": "GaIrS3", "space_group": "P2_1/m", "property": "Bader charges", "method": {"name": "r²SCAN+rVV10, with Bader's analysis of the density", "program": "our DFT code", "known_error": "In our tests on over 100 crystals, our DFT code's and VASP's mean charges of an element differed by 0.01 e in the median, and by about 0.3 e at most, in perchlorates, where our DFT code's match a calculation with all the electrons."}, "notes": ["Sites are numbered by element in the order of the structure's list, and are given only where an element's atoms differ by 0.05 e or more.", "A Bader charge is not an oxidation state: in a salt it's usually smaller, and in an alloy it also counts how the atoms share the space.", "Our own script averages the atoms' charges, and gives any maximum of the density on a bond between two like atoms of a non-metal or metalloid to those atoms.", "The values leave out spin–orbit coupling.", "The remaining notes are on the crystal's structure and ground state.", "The gap in r²SCAN+rVV10 is typically 20 to 30% too narrow, by our tests."], "structure": {"cell": {"a": 6.079, "b": 3.608, "c": 9.215, "beta": 97.86}, "sites": [["Ga", "2e", 0.0214, 0.25, 0.2552], ["Ir", "2e", 0.4586, 0.25, 0.8302], ["S", "2e", 0.146, 0.25, 0.6498], ["S", "2e", 0.3902, 0.25, 0.2928], ["S", "2e", 0.7091, 0.25, 0.0559]], "relaxed_in": "r²SCAN+rVV10", "starting_structure": "a calculated one from the Alexandria database"}, "values": {"mean_charges_e": {"Ga": 1.23, "Ir": 0.62, "S": -0.62}, "charges_of_unlike_sites_e": {"S1": -0.69, "S2": -0.59, "S3": -0.57}, "mean_basin_volumes_Å3": {"Ga": 13.6, "Ir": 15.8, "S": 23.6}}, "ground_state": {"method": "r²SCAN+rVV10", "program": "our DFT code", "energy_above_hull_meV_per_atom": 90, "magnetic_order": "none"}, "run_times": {"this_property": ["Our DFT code, r²SCAN+rVV10 single point with Bader charges (10 atoms, 192 k-points): 27 s on 4 vCPUs (AMD EPYC)."]}}